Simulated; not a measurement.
{"formula": "AcCl3", "space_group": "P6_3/m", "property": "point defect", "of": {"defect": "La on Ac's site"}, "method": {"name": "r²SCAN+rVV10 supercell at one k-point, searched from several starting structures in PBEsol, corrected for its size, and set against HSE06's band edges", "program": "VASP 6.6.1, with our DFT code for the band edges and the permittivity, and pydefect 0.10.1 for the correction", "known_error": "This sort of defect wasn't checked systematically, but donors' levels deeper than 0.1 eV were 0.4 eV from measured ones on average, and anion vacancies' 0.6 eV; formation energies were 0.5 eV off for Schottky and Frenkel pairs, nearly all in halides, and a like calculation of neutral oxygen vacancies was 0.8 eV off."}, "notes": ["Charges from +2 to −2 were calculated, in a supercell of 48 atoms whose images lie 11.9 Å apart. There, at one mean-value k-point, away from Γ, VASP relaxed 18 defect structures with PBEsol, and then, with r²SCAN+rVV10, the best at each charge that the defect held. A relaxation stops, often at its first step in the second functional, once it is predicted to gain under 4 meV more in the first or 8 meV in the second, and that gain is counted. One that runs out of steps may have up to 50 meV left. The size correction (after Kumagai and Oba) uses a static permittivity of 7.0 to 9.3 by axis.", "Where La has a partly filled d or f shell, its levels are less sure, since r²SCAN misplaces such a shell.", "Cl₂ is taken as no richer than at 1000 K and 1 bar, and all else is at 0 K.", "An electron that might trap itself beside it wasn't sought. Only the nearest neighbours are listed, so longer bonds may be left out. HSE06 often makes so wide a gap too narrow, by a few tenths of an eV or, in the widest, by over 2 eV, so levels may lie further from one edge or both than is given, and one just inside the true gap may be missed. The edges' error also passes into the formation energies of charged states, and of those with a shallow or localised carrier.", "The remaining notes are on the crystal's structure and ground state.", "The gap of a halide in r²SCAN+rVV10 is typically 25 to 35% too narrow, by our tests."], "caution": "Some of these results are doubtful; see the notes after them.", "values": {"host_band_gap_eV": 6.37, "stable_charges": [0], "further_charges_may_be_stable": true, "transition_levels": [], "formation_energy_with_fermi_level_at_valence_band_top_eV": {"0": 0.02}, "formation_energy_with_fermi_level_in_mid_gap_eV": 0.02, "growth_for_these_energies": {"favours_the_defect": "most", "chemical_potentials_from_elements_at_0_K_eV": {"La": -0.12, "Ac": -0.49}, "in_equilibrium_with": ["solid LaCl₃ from the Materials Project"]}}, "structure": {"cell": {"a": 7.615, "c": 4.553}, "sites": [["Ac", "2c", "1/3", "2/3", 0.25], ["Cl", "6h", 0.3861, 0.0867, 0.25]], "relaxed_in": "r²SCAN+rVV10", "starting_structure": "a measured one from the Crystallography Open Database"}, "ground_state": {"method": "r²SCAN+rVV10", "program": "our DFT code", "energy_above_hull_meV_per_atom": 0, "magnetic_order": "none"}, "notes_on_the_results": {"notes": ["Aligned by the mean electrostatic potential, HSE06's valence-band top lies 0.57 eV below r²SCAN+rVV10's, and its conduction-band bottom 0.22 eV above r²SCAN+rVV10's, whose gap is 5.58 eV with the supercell's settings. These values leave out spin–orbit coupling, which narrows the ground state's gap by 0.05 eV. Unless it is said below, a deep level stays put while those edges move, so its depth changes by that edge's shift.", "At a charge of 0, it has 9 Cl at 2.96 to 2.99 Å, where Ac had 9 Cl at 3.02 to 3.04 Å. At a charge of −1, with one unpaired electron and 69% of the atoms' spin on one La, it has 9 Cl at 2.99 to 3.05 Å, where Ac had 9 Cl at 3.02 to 3.04 Å. At a charge of +1 the defect has the localised hole. It is shared by two Cl, which close from 3.43 to 2.70 Å and hold 48% of its orbital each.", "The following capture's numbers are only for information, and aren't settled, since the energy of one of its two charges isn't. At a charge of +1 the defect can capture an electron from the conduction-band bottom, which frees 5.50 eV. The atoms then move, by 7.8 amu^½ Å in mass-weighted distance, and give 1.68 eV to phonons, so the emission peaks at 3.82 eV. Of that relaxation, 0.30 eV is the correction for the cell's size, mostly for the ions' polarisation beyond it. The motion and its forces are only those within the cell. By the forces that set off that motion, the phonons' mean energy is 25 meV, and so the Huang–Rhys factor is 68. That makes the band 0.48 eV wide at half its height in the cold, and 0.72 eV at 300 K. The two states' parabolas cross 2.2 eV up, which is the classical barrier to capture without light. Any error in HSE06's gap passes into these energies.", "At a charge of −1 the electron settles on La, whose empty 4f levels r²SCAN puts too low, so that charge's energy and levels aren't settled. A hole traps itself beside it by 0.87 eV, and in the perfect crystal by 0.78 eV, so the defect hardly binds it, and the energy and levels at a charge of +1 aren't counted. Whether a charge more negative than 0 is stable isn't known, since that turns on an energy that this method can't give.", "These numbers aren't settled, and are only for information. With the Fermi level at the valence-band top, the formation energy came out at −0.85 eV at a charge of +1, 6.25 eV at −1 and 13.16 eV at −2. A localised carrier's energy is from an orbital of the distorted cell without it, and moves with its band edge from r²SCAN to HSE06. Counted from the valence-band top, the runs put the level (+1/0) at 0.87 eV and the level (0/−1) at 6.23 eV.", "The remaining notes are on the crystal's structure and ground state.", "Learned potentials relaxed some other structures of this formula and put them higher, and DFT didn't calculate them, so one may still be lower."]}, "run_times": {"this_property": ["Our DFT code, r²SCAN single point, 2 runs (8 atoms): 4 s (45 k-points) and 9 s (200 k-points) on 4 vCPUs (AMD EPYC).", "Our DFT code, r²SCAN single point with band energies, 3 runs (8 atoms): from 4 s (45 k-points, bands at 11 k-points) to 10 s (112 k-points, bands at 4 k-points) on 4 vCPUs (AMD EPYC), summing to 23 s.", "Our DFT code, HSE06 single point with band energies (8 atoms, 36 k-points, bands at 1 k-point): 40 s on 16 vCPUs (AMD EPYC).", "Our DFT code, r²SCAN DFPT Γ-point phonons, permittivity and Born charges with their ground state (8 atoms, 45 k-points, 96-point k-mesh for the field's response in a reduced basis, 640-point k-mesh for the sum of the electric susceptibility): 2.0 min on 16 vCPUs (AMD EPYC).", "pydefect, finite-size charge corrections, 23 runs: 2 to 3 s each on 4 vCPUs (Intel Xeon), summing to 50 s.", "Its runs, timed or not, include those on the perfect crystal, and any on an element, but not those behind its hull of competing phases."]}}